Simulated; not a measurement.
{"formula": "CdScF5", "space_group": "C2/c", "property": "effective masses", "method": {"name": "r²SCAN without spin–orbit coupling or phonons, as the bare bands' conductivity masses, averaged over each edge's carriers at 300 K", "program": "The DFT code and BoltzTraP2 26.3.1", "known_error": "In our tests against HSE06 with spin–orbit coupling, r²SCAN's mean masses were 8% off for the electrons of 12 semiconductors and 13% off for the holes of nine, which were mostly too light."}, "notes": ["A carrier's mass is the harmonic mean over directions.", "The distance to the next band is the least at one k-point, among the states within 0.1 eV of the edge.", "The remaining notes are on the crystal's structure and ground state.", "The gap of a halide in r²SCAN is typically 25 to 35% too narrow, by our tests."], "structure": {"cell": {"a": 9.083, "b": 6.592, "c": 7.808, "beta": 115.33}, "sites": [["Cd", "4e", 0, 0.4611, 0.25], ["Sc", "4a", 0, 0, 0], ["F", "4e", 0, 0.0892, 0.25], ["F", "8f", 0.0206, 0.3009, 0.9701], ["F", "8f", 0.2393, 0.0365, 0.6269]], "relaxed_in": "r²SCAN", "starting_structure": "a calculated one from the Alexandria database"}, "values": {"electron_mass_mₑ": 0.66, "electron_masses_by_direction_mₑ": {"at 6° from the normal to the bc plane": 0.63, "at 6° from c": 0.66, "along b": 0.7}, "electron_density_of_states_mass_mₑ": 0.65, "effective_density_of_conduction_states_at_300_K_per_cm3": 1.3e+19, "conduction_bottom_at": "Γ", "distance_to_the_next_conduction_band_eV": 1.12, "hole_mass_mₑ": 1.7, "hole_masses_by_direction_mₑ": {"normal to the bc plane": 0.69, "along c": 7.0, "along b": 7.2}, "hole_density_of_states_mass_mₑ": 3.6, "effective_density_of_valence_states_at_300_K_per_cm3": 1.7e+20, "valence_top_at": "Γ", "distance_to_the_next_valence_band_eV": 0.2}, "ground_state": {"method": "r²SCAN", "program": "dft", "energy_above_hull_meV_per_atom": 49, "magnetic_order": "none"}, "run_times": {"this_property": ["r²SCAN single point with band energies, 5 runs (14 atoms, 48 k-points): from 8 s (bands at 86 k-points) to 17 s (bands at 292 k-points) on 16 vCPUs (Intel Xeon), summing to 62 s.", "BoltzTraP2, band interpolation and Boltzmann transport (14 atoms, 6 bands, 611 irreducible k-points): 14 s on 4 vCPUs (AMD EPYC).", "Together these used 17 vCPU-minutes."]}}